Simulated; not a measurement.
{"formula": "Rb2Hg2SnTe4", "space_group": "C2/m", "property": "relaxed structure and formation energy", "method": {"name": "r²SCAN+rVV10", "program": "dft"}, "notes": ["A learned potential took the relaxation's first steps, and DFT finished it. No distortion of lower symmetry was looked for, except any that an order of spins or orbitals brings, so the crystal may be unstable against one.", "The values with spin–orbit coupling rest on a further run, with no atom moved. All the others leave it out.", "The hull is built from a list of measured and predicted phases of these elements, in the same method. Most of those were relaxed by a learned potential and then loosely by DFT, which in a few left the potential's cell as it was.", "A label such as Te1 counts that element's sites, in the structure's order.", "Our list of phases has no other structure of this formula, so none was compared."], "caution": "Some of these results are doubtful; see the notes after them.", "structure": {"cell": {"a": 17.044, "b": 4.646, "c": 8.559, "beta": 109.46}, "sites": [["Rb", "4i", 0.1297, 0, 0.5712], ["Hg", "4i", 0.334, 0, 0.0225], ["Sn", "2a", 0, 0, 0], ["Te", "4i", 0.2006, 0, 0.1894], ["Te", "4i", 0.4922, 0, 0.2533]], "relaxed_in": "r²SCAN+rVV10", "before_relaxation": {"source": "a calculated one from the Alexandria database", "space_group": "C2/m", "cell": {"a": 17.36, "b": 4.73, "c": 8.7, "beta": 108.97}, "sites": [["Rb", "4i", 0.1294, 0, 0.5697], ["Hg", "4i", 0.3347, 0, 0.0215], ["Sn", "2a", 0, 0, 0], ["Te", "4i", 0.1995, 0, 0.1862], ["Te", "4i", 0.4909, 0, 0.2515]]}}, "values": {"formation_energy_eV_per_atom": -0.599, "energy_above_hull_meV_per_atom": 28, "cohesive_energy_eV_per_atom": 2.45, "band_gap_eV": 0.36, "gap_is_direct": false, "least_direct_gap_eV": 0.82, "density_g_per_cm3": 6.24, "volume_Å3_per_atom": 35.5, "magnetic_order": "none", "formation_energy_with_spin_orbit_eV_per_atom": -0.601, "band_gap_with_spin_orbit_eV": 0.36, "least_direct_gap_with_spin_orbit_eV": 0.77, "dimensions_of_bonding": 3, "is_polar": false, "nearest_neighbours_Å": {"Hg–Te": 2.76, "Sn–Te": 3.21, "Rb–Te": 3.74}, "neighbours": {"Rb": "7 Te (2 at 3.74, 4 at 3.75 and 1 at 3.84 Å)", "Hg": "4 Te (1 at 2.76, 2 at 2.88 and 1 at 3.06 Å) [HgTe₄ tetrahedron, uneven bonds, angles 105 to 113°]", "Sn": "6 Te (4 at 3.21 and 2 at 3.26 Å) [SnTe₆ octahedron, angles 86 to 94°]", "Te1": "3 Hg (2 at 2.88 and 1 at 3.06 Å), 1 Sn at 3.26 Å and 3 Rb (2 at 3.74 and 1 at 3.84 Å)", "Te2": "1 Hg at 2.76 Å, 2 Sn at 3.21 Å and 4 Rb at 3.75 Å"}, "shortest_distances_of_other_pairs_Å": {"Hg–Hg": 3.61, "Hg–Sn": 3.71}, "lowest_mixture_of_other_formulas": [{"formula": "Rb2HgSnTe4", "space_group": "I-42m", "share_of_atoms": 0.889, "formation_energy_eV_per_atom": -0.705, "structure_is_from": "the Materials Project"}, {"formula": "Hg", "share_of_atoms": 0.111}], "energy_above_that_mixture_meV_per_atom": 28}, "notes_on_the_results": {"notes": ["With a gap as narrow as this crystal's, r²SCAN+rVV10 can put the wrong valley lowest, as it does in Ge.", "Through its 4 Te, Hg shares edges with 2 Hg and 2 Sn, and corners with 2 Hg (Hg–Te–Hg 107°) and 1 Sn. Through its 6 Te, Sn shares edges with 4 Hg and 2 Sn, and corners with 2 Hg. That count leaves out Rb.", "The formation energy is relative to bcc Rb, solid Hg, grey Sn and trigonal Te.", "No moments survive from a start with parallel spins.", "The band gap is indirect, from a point near k = (0.79, 0.22, −0.48) to a point near k = (0.11, 0, −0.11). The least direct gap lies at a point near k = (0, 0.12, 0.5). Here k is in the reciprocal axes of the conventional cell.", "In r²SCAN+rVV10, a gap as narrow as this crystal's is often half the real one, or less."], "on_the_method": {"known_error": "On compounds with a large volume per atom in our tests, it missed measured formation enthalpies by 0.06 eV per atom and volumes by 1.7% on average. Its competing phases and elements may have used any of our builds. Put on one zero, their energies agreed within 0.13 meV per atom in nine of ten, but about one magnetic run in fifty ended in another state."}}, "run_times": {"relaxation_and_ground_state": ["The learned potential PET-MAD, first guess at the structure, which DFT may not use (9 atoms): 11 s on 4 vCPUs (AMD EPYC).", "r²SCAN+rVV10 single point, 3 runs (9 atoms): from 9 s (36 k-points, spin-polarised) to 31 s (128 k-points) on 4 vCPUs, summing to 56 s.", "r²SCAN+rVV10 relaxation, 2 runs (9 atoms): 16 s (60 k-points, 8 steps) and 17 s (135 k-points, 2 steps) on 16 vCPUs (Intel Xeon).", "r²SCAN+rVV10 single point with band energies, 3 runs (9 atoms, 80 k-points): from 11 s (bands at 30 k-points) to 36 s (bands at 142 k-points) on 16 vCPUs (Intel Xeon), summing to 60 s.", "r²SCAN+rVV10+SOC single point with band energies (9 atoms, 36 k-points, bands at 14 k-points): 20 s on 16 vCPUs (Intel Xeon).", "Together these used 35 vCPU-minutes."]}}